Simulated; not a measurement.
{"formula": "RhVO4", "space_group": "Cmmm", "property": "optical response and colour of a metal", "method": {"name": "r²SCAN", "program": "dft", "known_error": "In our tests on 21 metals, its reflectance near 633 nm missed the measured one by 4 percentage points in the median, but by 19 to 28 in copper, TiN and AuAl₂, and in an earlier test by 38 in VN."}, "notes": ["The spectrum is that of independent particles, without local fields or spin–orbit coupling. The free electrons' damping isn't calculated, but taken as 0.1 eV. The transitions between bands are smeared by 0.1 eV, and their lifetimes, which would smooth peaks and dips, are left out.", "A reflectance is a flat surface's at normal incidence, and the colour is that of its mirror reflection in daylight. They and ε are means over polarisations. The film is free-standing and has that mean ε, and the sunlight is AM1.5G. The sphere is far smaller than the wavelength, and a value for a range is a mean over photon energy. The dip is the lowest clear local minimum from 390 to 750 nm, and its place is only rough.", "These are the figures of the magnetic order that is given, and can change much with that order. The plasma energy and colour can be far off if the moments are false.", "The lowest plasmon is taken as the first energy at which ε₁ rises through zero with an ε₂ under 2, or under 5 if that zero is sharp. The strongest peak of energy loss can lie far higher. Over 8 eV ε₁ often grazes zero, so the plasmon can be many eV wide, and another zero could have counted. Its energy hasn't been tested against measurement.", "The remaining notes are on the crystal's structure and ground state.", "Without a U, r²SCAN can turn an insulating oxide or halide with moments into a metal.", "r²SCAN can give a metal moments that are too large, or that the real one lacks, and can choose the wrong order."], "values": {"unscreened_plasma_energy_of_free_electrons_eV": 2.79, "least_unscreened_plasma_energy_over_polarisations_eV": 2.45, "polarisation_of_plasmon_and_onset": "along a", "lowest_plasmon_eV": 10.06, "interband_onset_eV": null, "reflectance_percent": {"450 nm": 31, "550 nm": 36, "633 nm": 39, "650 nm": 38}, "permittivity_at_633_nm": {"ε1": 5.6, "ε2": 12}, "dip_in_reflectance": {"wavelength_nm": 690, "reflectance_percent": 36}, "interband_ε2": {"0.5 eV": 9.4, "0.75 eV": 8.0, "1 eV": 11, "1.25 eV": 9.2, "1.5 eV": 11, "2 eV": 12, "3 eV": 6.1, "5 eV": 5.9}, "colour_CIELAB": {"L*": 67, "a*": 5, "b*": 8, "C*": 10}, "sunlight_absorbed_by_an_opaque_piece_percent": 62, "daylight_through_a_10_nm_film_percent": 44, "width_of_hyperbolic_range_eV": 0.0, "absorption_of_a_small_sphere_in_water_um2_per_um3": {"400 to 700 nm": 18, "700 to 1350 nm": 8.5}, "mean_interband_ε2_from_800_to_2500_nm": 9.8}, "structure": {"cell": {"a": 6.406, "b": 6.364, "c": 2.951}, "sites": [["Rh", "2a", 0, 0, 0], ["V", "2c", 0.5, 0, 0.5], ["O", "4g", 0.3098, 0, 0], ["O", "4j", 0, 0.2062, 0.5]], "relaxed_in": "r²SCAN", "starting_structure": "a calculated one from the Alexandria database"}, "ground_state": {"method": "r²SCAN", "program": "dft", "energy_above_hull_meV_per_atom": 60, "magnetic_order": "ferromagnetic"}, "notes_on_the_results": {"notes": ["The free electrons' plasma energy is 2.79 eV (3.0 along a, 2.9 along b and 2.4 along c). The plasmon is given for light polarised along a, where the crystal conducts best. That polarisation's ε₁ first rises through zero at 1.27 eV, but with an ε₂ of 6.2 that is too damped to count as a plasmon. The lowest zero that is sharp, or has little loss, is the plasmon at 10.06 eV.", "Up to 8 eV, the mean ε₂ of the transitions between bands has local peaks of 12 at 2.0 eV and 8.4 at 6.9 eV. For light polarised along a, the ε₂ of the transitions between bands is already over 1 at 0.3 eV, the lowest energy that is looked at, so no onset is given. A clear window, in which it stays under 1 just above the plasmon, is looked for only where the plasmon lies under 5 eV.", "At 633 nm, by axis, ε is 5.3 + 9.2i along a, 4.0 + 16i along b and 7.4 + 10i along c. Depending on the polarisation, it reflects 35% along a, 47% along b and 37% along c, a contrast of 12 points.", "Between 0.5 and 5 eV, a small sphere of it in water absorbs with its most prominent peak at 4.48 eV, where its cross-section for each volume is 39 μm² per μm³ and ε is 1.4 + 5.1i for the polarisation that absorbs most. The sphere's plasmon needs ε₁ near −3.5 and a small ε₂.", "From 0.65 eV to 1.26 eV, ε₁ is negative for one polarisation and positive for another, and that is the widest of several such stretches. But to count as hyperbolic it has to be larger in size than ε₂ in both, and no such range is 0.05 eV wide. Within that stretch it comes nearest at 0.76 eV, where ε is −12 + 11i along a, 7.3 + 7.3i along b and 0.12 + 10i along c.", "The remaining notes are on the crystal's structure and ground state.", "The crystal lies 60 meV per atom above another structure of this formula, one from our own calculations in space group Cmcm."]}, "run_times": {"this_property": ["r²SCAN single point with independent-particle optics (6 atoms, 1,440 k-points, 360-point k-mesh for the optics, 61 bands, k·p interpolation between the k-points, spin-polarised): 54 s on 4 vCPUs (Intel Xeon)."]}}